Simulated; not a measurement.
{"formula": "Sr2Ga2O5", "space_group": "Pbca", "property": "surface energy and band edges", "of": {"face": "(1 0 0)", "termination": "half a plane of Sr2O2, with Ga at 0.14 Å, O at 0.53 Å, O at 1.34 Å, O at 1.51 Å, Ga at 2.02 Å, SrO at 2.31 Å, SrO at 2.47 Å, Ga at 2.75 Å, O at 3.26 Å, O at 3.43 Å, O at 4.24 Å, Ga at 4.63 Å, Sr2O2 at 4.80 Å and Ga at 4.96 Å beneath it as cut"}, "method": {"name": "r²SCAN on a slab, with HSE06 for the band edges that are marked so", "program": "dft", "known_error": "In our tests on ten faces, ionisation energies were on average 0.4 eV off in HSE06 and 0.8 in r²SCAN, and up to 1.1 and 1.7 too low (MgO), and seven faces' affinities 0.3 and 0.4 eV off on average, and up to 0.9 and 1.2; the surface energy is untested."}, "notes": ["The band edges are the crystal's own, and leave out the face's states in the gap.", "The cut leaves half of one plane on each side, and a face that ends in a whole plane can have very different values.", "The cut breaks 15.0 Sr–O (2.54 to 2.65 Å) and 3.7 Ga–O (1.88 Å) bonds per nm², for the two new faces together.", "The slab is bare and stoichiometric. A learned potential (PET-OMat) chose its cut and starting positions, from which r²SCAN relaxed it, with its middle held. A reconstruction may have been missed.", "The remaining notes are on the crystal's structure and ground state.", "The measured crystal that matches it was made under high pressure, and may be only metastable at normal pressure.", "The gap in r²SCAN is typically 20 to 30% too narrow, by our tests."], "caution": "Some of these results are doubtful; see the notes after them.", "values": {"surface_energy_J_per_m2": 1.04, "ionisation_energy_eV": 5.21, "electron_affinity_eV": 1.45, "ionisation_energy_hse06_eV": 5.96, "electron_affinity_hse06_eV": 1.14, "gap_at_face_eV": 3.42, "filled_surface_states_above_valence_top_eV": 0.34, "tensile_surface_stress_averaged_over_directions_N_per_m": -0.2, "outer_atoms_move_out_from_slab_middle_A": {"O": -0.29, "Sr": -0.19}}, "structure": {"cell": {"a": 9.647, "b": 10.71, "c": 9.982}, "sites": [["Sr", "8c", 0.0061, 0.2489, 0.0056], ["Sr", "8c", 0.2487, 0.2275, 0.2458], ["Ga", "8c", 0.0378, 0.0303, 0.7361], ["Ga", "8c", 0.2329, 0.5046, 0.9659], ["O", "8c", 0.0106, 0.6925, 0.7334], ["O", "8c", 0.0903, 0.0617, 0.3588], ["O", "8c", 0.1086, 0.5606, 0.3808], ["O", "8c", 0.1927, 0.068, 0.628], ["O", "8c", 0.2434, 0.6742, 0.9869]], "relaxed_in": "r²SCAN", "starting_structure": "a measured one from the Crystallography Open Database", "slab": {"atoms": 216, "thickness_A": 28.9, "surface_cell": {"a": 9.98, "b": 10.71, "gamma": 90.0}}}, "ground_state": {"method": "r²SCAN", "program": "dft", "energy_above_hull_meV_per_atom": 0, "magnetic_order": "none"}, "notes_on_the_results": {"notes": ["Relaxing moves Ga atoms by up to 1.0 Å, so the values are of a face that has rearranged, and may no longer end as it was cut."]}, "run_times": {"this_property": ["The learned potential PET-OMat, first guess at the structure, which DFT may not use (72 atoms): 11 s on 4 vCPUs (Intel Xeon).", "The learned potential PET-OMat, screening and relaxations of candidate slabs, 5 runs: from 9 s (at most 128 atoms) to 8.4 min (at most 200 atoms, 6 faces) on 16 vCPUs, summing to 17 min.", "r²SCAN relaxation in a fixed cell, 7 runs (4 k-points, cell with vacuum): from 40 s (72 atoms, 5 steps) to 4.3 min (216 atoms, 8 steps) on 16 vCPUs (AMD EPYC), summing to 15 min.", "r²SCAN single point, 12 runs: from 18 s (72 atoms, 18 k-points) to 3.5 min (216 atoms, 6 k-points, cell with vacuum) on 16 vCPUs (AMD EPYC), summing to 15 min.", "r²SCAN single point with band energies, 4 runs: from 14 s (72 atoms, 8 k-points, bands at 1 k-point) to 8.1 min (216 atoms, 6 k-points, bands at 12 k-points, cell with vacuum) on 16 vCPUs (AMD EPYC), summing to 20 min.", "HSE06 single point (72 atoms, 4 k-points): 30 s on 32 vCPUs (AMD EPYC).", "HSE06 single point, 2 runs (4 k-points, cell with vacuum): 1.7 min (72 atoms) and 7.2 min (144 atoms) on 16 vCPUs (AMD EPYC).", "Together these used 21 vCPU-hours.", "These runs were for 4 cuts of its faces together."]}}